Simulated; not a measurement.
{"formula": "Ba2ScWO6", "space_group": "R-3m", "property": "lattice thermal conductivity", "of": {"temperature_K": 300}, "method": {"name": "harmonic phonons by finite displacements in r²SCAN+U", "program": "Our DFT code for the forces and phonopy 4.13 for the interpolation, with our own scripts for the force constants and sums", "known_error": "In our tests of r²SCAN, 11 of 136 crystals with a measured structure had an imaginary mode, and in 7 crystals whose lowest mode was at 20i to 73i cm⁻¹, VASP's lay within 9 cm⁻¹ of it."}, "notes": ["Its magnetic state has less symmetry than its space group, as has any distortion that comes with it, which can split modes, and where it makes two kinds of one named point, the softer is listed.", "Wavevectors q are in the reciprocal axes of the conventional cell.", "The values leave out spin–orbit coupling.", "The remaining notes are on the crystal's structure and ground state.", "The gap in r²SCAN+U may be too narrow, but a U on Mo or W can also open a gap in a crystal that is really a metal.", "The magnetic orders were compared without spin–orbit coupling, which is strong on W, and can change which is lowest.", "r²SCAN+U can choose the wrong magnetic order, or give one to a crystal that really has none.", "A U can give moments to a compound with one d electron that really has none, as it does the metal SrVO₃, and VO₂, whose ions really pair.", "With a U, an order of the d orbitals can distort a crystal far more than it really does."], "caution": "Some of these results are doubtful; see the notes after them.", "structure": {"cell": {"a": 5.835, "c": 14.033}, "sites": [["Ba", "6c", 0, 0, 0.2511], ["Sc", "3a", 0, 0, 0], ["W", "3b", 0, 0, 0.5], ["O", "18h", 0.1625, 0.8375, 0.5793]], "relaxed_in": "r²SCAN+U (U = 3 eV on W)", "starting_structure": "a calculated one, made by putting other elements into a structure from the Materials Project or the Crystallography Open Database and relaxing it with the learned potential PET-OMat"}, "values": {"conductivity_W_per_m_K": null}, "ground_state": {"method": "r²SCAN+U", "program": "our DFT code", "energy_above_hull_meV_per_atom": 14, "magnetic_order": "antiferromagnetic"}, "notes_on_the_results": {"notes": ["No conductivity was calculated, since the Boltzmann equation needs every phonon to be real.", "There are imaginary modes at 7 of the 8 wavevectors that were calculated. The lowest calculated mode is 721i cm⁻¹ at q = (0, 1/2, 1). It has 100% of its kinetic energy on O. O moves furthest. So the crystal, as calculated, would distort at 0 K. But the noise in the force constants is put at 0.25 eV/Å², far above the usual. With a Hubbard U that can mean that the slightest shifts rearrange the electrons, so that the forces aren't proportional to them. The size of that frequency then means little.", "With a Hubbard U, so large an imaginary mode, beside unusually noisy force constants, probably means that the electrons' calculated state is itself unstable, or nearly so, to an order of charges or orbitals that its cell or symmetry leaves out. It then doesn't show that the real crystal distorts. So none of its frequencies counts as a value.", "Its d or f orbitals are ordered, and how its modes split depends on which of their states the search found.", "The remaining notes are on the crystal's structure and ground state.", "The crystal's relaxation began in space group I4/mmm with 10 atoms in the primitive cell, and didn't keep that symmetry.", "The lowest calculated mixture of competing phases rests on the fitted energy of W, with which that metal's compounds are usually off by 0.1 eV for each of its atoms, and seldom by over 0.3. Alloys and other metal-rich compounds of W are left out in r²SCAN+U, and one of them might lower the mixture."]}, "run_times": {"this_property": ["Our DFT code, r²SCAN+U single point, 151 runs (spin-polarised): from 61 s (20 atoms, 192 k-points) to 5.7 min (40 atoms, 96 k-points) on 16 vCPUs, summing to 6.4 h.", "Our DFT code, PBEsol+U single point, 4 runs (20 atoms, spin-polarised): from 13 s (24 k-points, light settings) to 24 s (32 k-points) on 4 vCPUs (AMD EPYC), summing to 70 s.", "Our DFT code, PBEsol+U search for the lowest filling of the orbitals, 2 runs (20 atoms, spin-polarised, light settings): 16 s (15 k-points) and 53 s (12 k-points) on 4 vCPUs (AMD EPYC).", "Our DFT code, PBEsol+U relaxation, 2 runs (20 atoms, spin-polarised): 27 s (192 k-points, 2 steps) and 80 s (32 k-points, 22 steps) on 16 vCPUs (AMD EPYC).", "Our DFT code, PBEsol+U single point with band energies, 2 runs (20 atoms, 192 k-points, spin-polarised): 27 s (bands at 87 k-points) and 27 s (bands at 43 k-points) on 16 vCPUs (AMD EPYC).", "Our DFT code, PBEsol+U DFPT permittivity and Born charges with their ground state (20 atoms, 96 k-points, further k-points of its own for the field's response, spin-polarised): 3.7 min on 16 vCPUs (AMD EPYC).", "phonopy, phonon spectrum and thermal properties from given force constants (10 atoms): 8 s on 4 vCPUs (AMD EPYC).", "phonopy, phonon density of states from given force constants (10 atoms): 4 s on 4 vCPUs (AMD EPYC).", "Together these used 104 vCPU-hours."]}}